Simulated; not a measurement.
{"formula": "Sr2CaPuO6", "space_group": "P2_1/c", "property": "magnetic ground state among collinear orders", "method": {"name": "r²SCAN", "program": "dft", "known_error": "On compounds of Ce, Yb and the actinides in our tests, it told rightly whether a magnet has a net moment or is an antiferromagnet in 29 of 41, and gave moments to 30 of 43 that have no magnetic order."}, "notes": ["The moments are spins alone, and a site's is that within a sphere whose radius is about 0.4 of its atom's shortest bond.", "A label such as O1 counts that element's sites, in the structure's order.", "The values with spin–orbit coupling rest on a further run, with no atom moved and the spins started along c. All the others leave it out. A small change in an actinide's spin doesn't show that the coupling matters little.", "A partly filled 5f shell has several states in r²SCAN, and a calculation can end in one that is up to 0.1 eV per atom above the lowest, with another gap and another ranking of the magnetic orders.", "The moments on plutonium are the spins alone, without the orbital moment, which opposes the spin and is usually as large or larger. The real moments on plutonium, and their order, may be quite different, or they may vanish.", "r²SCAN puts the filled 5f levels of plutonium too high and the empty ones too low, so the real gap may be much wider than r²SCAN's, as it was by 1.5 to 2 eV in our tests of three dioxides."], "caution": "Some of these results are doubtful; see the notes after them.", "structure": {"cell": {"a": 5.905, "b": 6.051, "c": 10.277, "beta": 125.22}, "sites": [["Sr", "4e", 0.2374, 0.0483, 0.7483], ["Ca", "2a", 0, 0, 0], ["Pu", "2d", 0.5, 0, 0.5], ["O", "4e", 0.1717, 0.1861, 0.4544], ["O", "4e", 0.2547, 0.72, 0.4421], ["O", "4e", 0.3658, 0.0401, 0.2658]], "relaxed_in": "r²SCAN", "starting_structure": "a calculated one from the Alexandria database"}, "values": {"magnetic_order": "ferromagnetic", "kind_of_order_is_decided_in_this_method": false, "net_moment_μB_per_formula_unit": 2.0, "magnetisation_T": 0.16, "site_moments_μB": {"Pu": 2.04, "O1": -0.08, "O2": -0.06, "O3": -0.06}, "with_spin_orbit": {"sizes_of_spin_moments_μB": {"Pu": 0.02}, "net_spin_moment_μB_per_formula_unit": 0.01}, "without_it_on_the_same_k_points": {"sizes_of_spin_moments_μB": {"Pu": 2.04}, "net_spin_moment_μB_per_formula_unit": 2.0}, "list_of_orders": [{"order": "spins opposed in all of the Pu–Pu pairs at 5.90 Å, half at 5.96 Å and none at 6.05 Å", "energy_meV_per_magnetic_atom": -0.1}, {"order": "parallel spins", "energy_meV_per_magnetic_atom": 0}, {"order": "spins opposed in none of the Pu–Pu pairs at 5.90 Å, half at 5.96 Å and all at 6.05 Å", "energy_meV_per_magnetic_atom": 0.1}, {"order": "spins opposed in none of the Pu–Pu pairs at 5.90 Å, half at 5.96 Å and none at 6.05 Å", "energy_meV_per_magnetic_atom": 0.2}]}, "ground_state": {"method": "r²SCAN", "program": "dft", "energy_above_hull_meV_per_atom": 0}, "notes_on_the_results": {"notes": ["By their coarse meshes of k-points, the list's energies can be several meV off.", "The lowest orders that were compared lie within 1 meV per magnetic atom of each other, so in this method the crystal would order only below about 10 K, if at all, unless other pairs of spins couple more strongly.", "The magnetic order is undecided, since the lowest states are too close to rank with confidence. One of them has opposed spins and no net moment, and the values are for another.", "No state is clearly lower than this one, of those found from nine collinear starts. The list's distances and energies, per Pu, are from rougher runs with fewer k-points, on the structure relaxed from parallel spins. With the full k-points, and relaxed only where that promised a gain, the best other state lies 0.1 meV per Pu lower. That is so slight that parallel spins are shown by convention. The gap depends on the order: in r²SCAN and on the same k-points, another state, with opposed spins and no net moment, has a gap that is 0.07 eV wider. The list leaves out further states, from +0.5 up.", "In a run with spin–orbit coupling, the spin density nearly cancels within each atom and over the cell, but it doesn't vanish. The magnetic orders were compared without the coupling, which can change which is lowest.", "A run with spin–orbit coupling can settle in several states, so it was started both afresh and from the saved density of a run without the coupling. A further start, from very small moments on Pu, ended 55 meV per Pu atom below the lower of those, which had a gap of 0.74 eV. So that further start gives the values with the coupling. In the state that is given, Pu's spin density nearly cancels within the atom, so its moment may exist only without the coupling. These starts can't rule out a still lower state. Each run that read the density was on the DFT code, and its time includes a repeat of the run that saved it."]}}